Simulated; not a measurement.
{"material": "amorphous Si₅₀As₂₀Te₃₀", "nominal_atomic_percent": {"As": 20.0, "Si": 50.0, "Te": 30.0}, "how_its_cells_were_made": "A learned potential (a NEP) cooled 6 melts of about 100 atoms (starting temperature 1200 K) at 0.7 K/ps, under 0.3 GPa, and another, PET-MAD, annealed them. VASP, in r²SCAN+rVV10 without spin, then relaxed each glass's atoms and volume at 0 K. The melts were cooled under a load, which was chosen to bring six trial glasses near their measured densities. So fast a quench leaves more disorder than a real glass has, and the composition may really crystallise or unmix.", "cell": "Number 6 of 6. One cell's values scatter about the glass's.", "atoms_in_the_cell": {"As": 20, "Si": 50, "Te": 30}, "structure": {"method": "A learned potential's quench, last relaxed in r²SCAN+rVV10 by our DFT code.", "cubic_cell_side_angstrom": 13.958, "positions_angstrom": {"As": [[9.42, 6.4, 11.16], [3.77, 13.15, 2.57], [6.76, 11.88, 11.31], [7.9, 7.73, 7.27], [9.73, 2.61, 11.18], [13.6, 3.83, 7.48], [10.67, 12.78, 12.02], [13.67, 0.02, 10.63], [3.29, 11.16, 5.97], [8.28, 1.92, 2.9], [11.53, 2.65, 4.21], [7.0, 8.89, 1.85], [2.69, 5.7, 3.3], [11.86, 3.57, 10.24], [3.38, 12.98, 9.49], [13.77, 5.08, 1.81], [3.43, 9.82, 0.34], [0.88, 7.65, 12.98], [9.27, 0.18, 5.94], [13.16, 5.95, 12.15]], "Si": [[4.48, 0.94, 12.56], [1.62, 0.76, 6.92], [10.17, 2.31, 13.51], [1.34, 4.25, 0.23], [10.35, 2.34, 6.33], [4.95, 12.65, 12.68], [3.94, 1.24, 10.3], [1.15, 13.4, 8.82], [11.83, 12.11, 8.37], [0.02, 2.37, 10.86], [5.42, 8.58, 13.95], [6.74, 11.29, 1.91], [9.79, 3.88, 3.0], [11.89, 2.39, 8.14], [5.36, 8.6, 3.65], [12.04, 5.76, 0.33], [11.64, 7.41, 10.98], [1.79, 13.79, 1.52], [8.32, 8.52, 11.11], [10.14, 4.42, 0.65], [1.34, 5.71, 5.24], [8.35, 12.77, 0.93], [8.15, 11.58, 8.17], [2.4, 1.2, 13.7], [2.21, 2.91, 10.01], [0.23, 7.36, 1.35], [4.79, 6.36, 4.21], [9.82, 0.33, 10.4], [10.07, 12.06, 6.85], [8.3, 1.19, 0.64], [11.05, 11.12, 10.37], [2.44, 5.85, 12.87], [8.26, 4.99, 4.41], [8.64, 11.9, 12.76], [7.63, 13.42, 9.65], [6.7, 9.87, 7.34], [2.64, 5.17, 7.09], [11.86, 0.3, 9.13], [5.5, 10.3, 5.35], [10.04, 8.68, 7.72], [0.4, 2.41, 13.13], [1.72, 7.87, 3.07], [1.85, 3.0, 7.68], [13.26, 4.46, 5.26], [3.02, 5.04, 10.67], [3.4, 9.37, 2.65], [2.68, 11.31, 3.66], [4.7, 11.76, 0.87], [10.06, 0.61, 3.73], [9.25, 9.99, 9.5]], "Te": [[4.75, 9.52, 8.89], [6.45, 2.41, 13.27], [9.02, 9.48, 13.31], [11.44, 6.04, 5.0], [11.67, 6.89, 8.45], [3.87, 13.75, 6.18], [0.7, 8.16, 5.35], [4.62, 6.16, 0.23], [6.23, 1.56, 9.09], [5.46, 4.81, 10.28], [3.2, 3.0, 1.41], [10.52, 12.55, 2.25], [0.31, 11.88, 0.79], [10.8, 9.95, 5.61], [8.27, 7.53, 4.7], [12.37, 1.36, 0.44], [0.13, 11.16, 3.44], [6.94, 12.07, 4.3], [5.03, 5.82, 6.7], [8.25, 3.74, 6.61], [11.77, 8.06, 1.41], [2.73, 11.85, 11.77], [1.08, 1.65, 3.29], [0.19, 11.24, 7.85], [13.61, 0.35, 5.41], [8.34, 5.9, 13.62], [5.67, 8.07, 11.24], [1.81, 6.58, 9.04], [6.19, 4.61, 3.03], [12.7, 9.63, 11.51]]}}, "density": {"method": "The volume that VASP's r²SCAN+rVV10 gave after the learned potential's quench.", "known_error": "It was about 4% under the measured density in 32 chalcogenide glasses and films.", "g_per_cm3": 4.11}, "thermal_conductivity": {"method": "Calculated by the harmonic theory of Allen and Feldman, in r²SCAN+rVV10 without spin, by our plane-wave PAW DFT code. That relaxed the cell's atoms again at its volume, to 0.003 eV/Å, and found its force constants by perturbation theory, at 300 eV and Γ. They were interpolated to 4×4×4 wavevectors. The long-ranged forces of the Born charges are left out in this cell, where the filled and empty levels at that k-point, which may be a defect's, lie within 0.5 eV, and the levels there are smeared by 0.05 eV. A mode's diffusivity sums its couplings to the others by the heat flux, and we gave that sum's delta function a Gaussian's standard deviation of 0.57 meV, which is four spacings of the lower half of the modes. The modes have Bose–Einstein statistics, and the structure is frozen at every temperature. Anharmonicity, the long free paths of sound waves, any electrons' heat and a film's interfaces are left out.", "known_error": "It usually reads low, and it failed its check on changes. For about 35 chalcogenide glasses and films at room temperature, it gave a median of about 0.75 of the measured value, and 0.6 to 1.15 for eight in ten. Most bulk selenides read about 0.7, as did Ge₂Sb₂Te₅, the best-measured film, while one laboratory's films and two Te-rich glasses mostly read high. It followed the changes among bulk Ge–Ga–Se glasses, but among like tellurides it did worse than assuming none. Other temperatures are unchecked, and many such glasses soften or crystallise below 600 K.", "at_300_k_w_per_m_k": 0.178, "along_x_y_and_z_at_300_k_w_per_m_k": [0.183, 0.166, 0.186], "by_temperature_w_per_m_k": {"100 K": 0.149, "150 K": 0.164, "200 K": 0.171, "250 K": 0.176, "300 K": 0.178, "400 K": 0.181, "500 K": 0.182, "600 K": 0.183}}, "run_times": ["r²SCAN+rVV10 relaxation, perturbation theory and Allen–Feldman sums in our DFT code (100 atoms): 471 s on 16 vCPUs (AMD EPYC)."]}